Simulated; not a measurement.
{"formula": "Ti4VRu5", "space_group": "P4/mmm", "property": "magnetic ground state among collinear orders", "method": {"name": "r²SCAN", "program": "dft", "known_error": "On metals of V to Ni other than oxides and halides in our tests, it told rightly whether a magnet has a net moment or is an antiferromagnet in 82 of 96, made strong magnets' net moments 14% too large on average, and gave moments to 13 of 22 that have no magnetic order. Its competing phases and elements may have used any of our builds. Put on one zero, their energies agreed within 0.13 meV per atom in nine of ten, but about one magnetic run in fifty ended in another state."}, "notes": ["The moments are spins alone, and a site's is that within a sphere whose radius is about 0.4 of its atom's shortest bond.", "Plain r²SCAN's moments in the antiferromagnetic metals that we tested were about right where the measured ones are large, but 1 to 2 μB too high where those are about 2 μB or less. Plain r²SCAN also gives moments, small or large, to many metals that have no magnetic order."], "caution": "Some of these results are doubtful; see the notes after them.", "structure": {"cell": {"a": 3.053, "c": 15.236}, "sites": [["Ti", "2g", 0, 0, 0.1978], ["Ti", "2g", 0, 0, 0.3993], ["V", "1a", 0, 0, 0], ["Ru", "1d", 0.5, 0.5, 0.5], ["Ru", "2h", 0.5, 0.5, 0.0972], ["Ru", "2h", 0.5, 0.5, 0.2981]], "relaxed_in": "r²SCAN", "starting_structure": "a calculated one from the Alexandria database"}, "values": {"magnetic_order": "antiferromagnetic", "kind_of_order_is_decided_in_this_method": true, "net_moment_μB_per_formula_unit": 0.0, "site_moments_μB": {"V": [0.66, -0.66]}, "list_of_orders": [{"order": "the ground state's order (spins opposed in half of the V–V pairs at 3.05 Å and all at 15.26 Å)", "energy_meV_per_magnetic_atom": -6.1}, {"order": "spins opposed in half of the V–V pairs at 3.05 Å and none at 15.26 Å", "energy_meV_per_magnetic_atom": -6.0}, {"order": "spins opposed in half of the V–V pairs at 3.05 Å and half at 15.26 Å", "energy_meV_per_magnetic_atom": -1.8}, {"order": "no moments", "energy_meV_per_magnetic_atom": 0.0}, {"order": "parallel spins (0.3 μB on V)", "energy_meV_per_magnetic_atom": 0}]}, "ground_state": {"method": "r²SCAN", "program": "dft", "energy_above_hull_meV_per_atom": 12}, "notes_on_the_results": {"notes": ["By their coarse meshes of k-points, the list's energies can be several meV off.", "Spins are opposed in half of the V–V pairs at 3.05 Å and in all at 4.32 Å. The spins form alternating (101) layers, 3.0 Å apart. DFT often gives a metal weak moments that the real one lacks, so this one's may not be real.", "This is the lowest state found from eight collinear starts. The list's distances and energies, per V, are from rougher runs with fewer k-points, on the structure relaxed from parallel spins. With the two compared states relaxed and with the full k-points, this state lies 4.6 meV per V below parallel spins. The list leaves out further states, from 0.0 up."]}}